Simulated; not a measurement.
{"formula": "CeCd3P3", "space_group": "P6_3/mmc", "property": "Bader charges", "method": {"name": "r²SCAN, with Bader's analysis of the density", "program": "our DFT code", "known_error": "In our tests on over 100 crystals, our DFT code's and VASP's mean charges of an element differed by 0.01 e in the median, and by about 0.3 e at most, in perchlorates, where our DFT code's match a calculation with all the electrons."}, "notes": ["Sites are numbered by element in the order of the structure's list, and are given only where an element's atoms differ by 0.05 e or more.", "A Bader charge is not an oxidation state: in a salt it's usually smaller, and in an alloy it also counts how the atoms share the space.", "Our own script averages the atoms' charges, and gives any maximum of the density on a bond between two like atoms of a non-metal or metalloid to those atoms.", "The remaining notes are on the crystal's structure and ground state.", "r²SCAN leaves the 4f electron of trivalent Ce at the Fermi level, which can make an insulator a metal. A partly filled 4f shell has several states in r²SCAN, and a calculation can end in one that is up to 0.1 eV per atom above the lowest.", "In our tests on intermetallic compounds and pnictides of trivalent Ce, HSE06 narrowed the gap in over a third, and widened it in most others. So the gap in r²SCAN can be too wide as well as too narrow.", "r²SCAN can choose the wrong magnetic order, or give one to a crystal that really has none."], "caution": "The crystal's structure or ground state is in some doubt; see the notes after the results.", "structure": {"cell": {"a": 4.296, "c": 21.093}, "sites": [["Ce", "2a", 0, 0, 0], ["Cd", "2c", "1/3", "2/3", 0.25], ["Cd", "4f", "1/3", "2/3", 0.6271], ["P", "2d", "1/3", "2/3", 0.75], ["P", "4f", "1/3", "2/3", 0.0782]], "relaxed_in": "r²SCAN", "starting_structure": "a calculated one, made by putting other elements into a structure from the Materials Project or the Crystallography Open Database and relaxing it with the learned potential PET-OMat"}, "values": {"mean_charges_e": {"Ce": 1.68, "Cd": 0.61, "P": -1.17}, "charges_of_unlike_sites_e": {"P1": -0.91, "P2": -1.3}, "mean_basin_volumes_Å3": {"Ce": 20.9, "Cd": 21.6, "P": 27.6}}, "ground_state": {"method": "r²SCAN", "program": "our DFT code", "energy_above_hull_meV_per_atom": 0, "magnetic_order": "antiferromagnetic", "kind_of_order_is_decided_in_this_method": false}, "notes_on_the_results": {"notes": ["The remaining notes are on the crystal's structure and ground state.", "The magnetic order is undecided, since the lowest states are too close to rank with confidence.", "The gap depends on the order: in r²SCAN and on the same k-points, another state, with a net moment of 1.0 μB per formula unit, has a gap that is 0.08 eV narrower."]}, "run_times": {"this_property": ["Our DFT code, r²SCAN single point with Bader charges (28 atoms, 144 k-points, spin-polarised): 6.0 min on 16 vCPUs (Intel Xeon)."]}}